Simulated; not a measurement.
{"formula": "HfTiCoCu", "space_group": "F-43m", "property": "relaxed structure and formation energy", "method": {"name": "r²SCAN", "program": "dft", "known_error": "On magnetic metals in our tests, it missed measured formation enthalpies by 0.08 eV per atom and volumes by 2% on average. Its competing phases and elements may have used any of our builds. Put on one zero, their energies agreed within 0.13 meV per atom in nine of ten, but about one magnetic run in fifty ended in another state."}, "notes": ["A learned potential took the relaxation's first steps, and DFT finished it. No distortion of lower symmetry was looked for, except any that an order of spins or orbitals brings, so the crystal may be unstable against one.", "The values with spin–orbit coupling rest on a further run, with no atom moved and the spins started along c. All the others leave it out.", "The hull is built from a list of measured and predicted phases of these elements, in the same method. Most of those were relaxed by a learned potential and then loosely by DFT, which in a few left the potential's cell as it was.", "In our tests the cohesive energies of 22 transition metals missed by 0.4 eV per atom on average, and a compound carries its elements' errors in proportion.", "The states at the Fermi level are averaged over about 0.1 eV.", "Our list of phases has no other structure of this formula, so none was compared.", "r²SCAN puts the magnetic metals Cr, Fe and Co too low in energy beside many of their compounds, so one that has been made can seem unstable, most of all where that element is among its competing phases. In our tests, the formation energies of CoSb, Co₂P, Zr₂Co, HfCo₂, FeGe, FeSi and Cr₃Si lay about 0.1 to 0.2 eV per atom above measured ones, but those of Pt's alloys with Cr or Fe (CrPt₃, FePt, FePt₃ and Fe₃Pt) lay about as far below.", "r²SCAN can give a metal moments that are too large, or that the real one lacks, and can choose the wrong order."], "structure": {"cell": {"a": 6.241}, "sites": [["Hf", "4a", 0, 0, 0], ["Ti", "4b", 0.5, 0.5, 0.5], ["Co", "4c", 0.25, 0.25, 0.25], ["Cu", "4d", 0.75, 0.75, 0.75]], "relaxed_in": "r²SCAN", "before_relaxation": {"source": "a calculated one from the Alexandria database", "space_group": "F-43m", "cell": {"a": 6.224}, "sites": [["Hf", "4a", 0, 0, 0], ["Ti", "4b", 0.5, 0.5, 0.5], ["Co", "4c", 0.25, 0.25, 0.25], ["Cu", "4d", 0.75, 0.75, 0.75]]}}, "values": {"formation_energy_eV_per_atom": -0.215, "energy_above_hull_meV_per_atom": 78, "cohesive_energy_eV_per_atom": 5.13, "band_gap_eV": 0.0, "states_at_fermi_level_per_eV_per_atom": 0.45, "unenhanced_sommerfeld_coefficient_mJ_per_K2_per_mol_of_atoms": 1.06, "density_g_per_cm3": 9.53, "volume_Å3_per_atom": 15.2, "magnetic_order": "ferrimagnetic", "kind_of_order_is_decided_in_this_method": true, "net_moment_μB_per_formula_unit": 0.1, "formation_energy_with_spin_orbit_eV_per_atom": -0.219, "band_gap_with_spin_orbit_eV": 0.0, "states_at_fermi_level_with_spin_orbit_per_eV_per_atom": 0.48, "dimensions_of_bonding": 3, "is_polar": false, "nearest_neighbours_Å": {"Hf–Co": 2.7, "Ti–Co": 2.7, "Ti–Cu": 2.7}, "neighbours": {"Hf": "4 Co at 2.70 Å, 4 Cu at 2.70 Å and 6 Ti at 3.12 Å", "Ti": "4 Co at 2.70 Å, 4 Cu at 2.70 Å and 6 Hf at 3.12 Å", "Co": "4 Ti at 2.70 Å, 4 Hf at 2.70 Å and 6 Cu at 3.12 Å", "Cu": "4 Ti at 2.70 Å, 4 Hf at 2.70 Å and 6 Co at 3.12 Å"}, "lowest_mixture_of_other_formulas": [{"formula": "TiCo", "space_group": "Pm-3m", "share_of_atoms": 0.5, "formation_energy_eV_per_atom": -0.408, "structure_is_from": "the Materials Project"}, {"formula": "Hf7Cu10", "space_group": "Cmce", "share_of_atoms": 0.327, "formation_energy_eV_per_atom": -0.19, "structure_is_from": "the Materials Project"}, {"formula": "Hf2Cu", "space_group": "I4/mmm", "share_of_atoms": 0.173, "formation_energy_eV_per_atom": -0.153, "structure_is_from": "the Materials Project"}], "energy_above_that_mixture_meV_per_atom": 78}, "notes_on_the_results": {"notes": ["The formation energy is relative to hcp Hf, ω-Ti (lower in r²SCAN than its usual form), ferromagnetic fcc Co (lower in r²SCAN than its usual form) and fcc Cu."]}, "run_times": {"relaxation_and_ground_state": ["The learned potential PET-OMat, first guess at the structure, which DFT may not use (4 atoms): 8 s on 4 vCPUs (Intel Xeon).", "r²SCAN single point (4 atoms, 6×6×6 k-mesh, spin-polarised): 15 s on 4 vCPUs (Intel Xeon).", "r²SCAN relaxation (4 atoms, 9×9×9 k-mesh, spin-polarised, 5 steps): 22 s on 4 vCPUs (Intel Xeon).", "r²SCAN relaxation (4 atoms, 15×15×15 k-mesh, spin-polarised, 4 steps): 24 s on 16 vCPUs (Intel Xeon).", "r²SCAN single point, 8 runs (light settings): from 5 s (4 atoms, 8×8×8 k-mesh) to 53 s (16 atoms, 128 k-points, spin-polarised) on 4 vCPUs (Intel Xeon), summing to 3.4 min.", "r²SCAN single point with band energies, 5 runs (4 atoms, 15×15×15 k-mesh, spin-polarised): from 29 s (bands at 15 k-points) to 53 s (bands at 132 k-points) on 4 vCPUs (Intel Xeon), summing to 2.9 min.", "r²SCAN single point with density of states (4 atoms, 13×13×13 k-mesh, spin-polarised): 26 s on 4 vCPUs (Intel Xeon).", "r²SCAN+SOC single point with density of states (4 atoms, 13×13×13 k-mesh): 48 s on 16 vCPUs (Intel Xeon).", "Together these used 49 vCPU-minutes."]}}